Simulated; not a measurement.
{"formula": "FeOCl", "space_group": "Pmmn", "property": "the band gap in LAK, TASK, mTASK or HLE17, semilocal stand-ins for a hybrid", "method": {"name": "a meta-GGA made for gaps, starting from the crystal as relaxed in r²SCAN+U+rVV10 (U = 2.5 eV on Fe)", "program": "VASP 6.6.1", "settings": {"functional": "HLE17"}, "run_in": "HLE17", "in_general": "Each meta-GGA is self-consistent on the ground state's structure and magnetic order, without spin–orbit coupling. In our tests against measured gaps, mean errors for s–p semiconductors and wide-gap insulators were: TASK +0.1 and −0.5 eV, mTASK +0.4 and +0.5, LAK −0.2 and −2.4, HLE17 −0.3 and −1.7, and r²SCAN −0.6 and −2.5. All were low for oxides with empty d shells, and TASK averaged −0.7 in oxides and fluorides. VASP gives the levels, and our own scripts find the band edges. Any check in GPAW calls Libxc through a wrapper of our own for LAK and HLE17, and makes some of its PAW files afresh.", "caveats": ["HLE17's authors scaled its exchange and correlation empirically, partly to match semiconductors' measured band gaps, and this crystal may have been among those used."]}, "structure": {"origin_choice": 2, "cell": {"a": 3.297, "b": 3.779, "c": 7.9}, "sites": [["Fe", "2a", 0.25, 0.25, 0.1155], ["O", "2b", 0.25, 0.75, 0.048], ["Cl", "2b", 0.25, 0.75, 0.668]], "relaxed_in": "r²SCAN+U+rVV10 (U = 2.5 eV on Fe)", "starting_structure": "a measured one from the Crystallography Open Database"}, "values": {"band_gap_in_HLE17_in_eV": 1.47, "excess_of_the_least_direct_gap_over_the_band_gap_in_HLE17_in_eV": 0.02}, "notes_on_the_results": {"notes": ["Band gap in HLE17, by VASP, on the structure and in the magnetic order that r²SCAN+U+rVV10 gave: 1.47 eV, indirect. The least direct gap is 1.49 eV. That is in the zone of the magnetic cell, which is twice as large as the crystal's primitive cell and folds its bands.", "Band gap in r²SCAN+U+rVV10 itself, by our DFT code in the ground state: 2.14 eV, indirect.", "Moments within atomic spheres in HLE17: Fe 3.81 μB (r²SCAN+U+rVV10 has 3.89), O 0.22 μB (r²SCAN+U+rVV10 has 0.18), Cl 0.22 μB (r²SCAN+U+rVV10 has 0.18)."]}, "run_times": {"this_calculation": ["VASP, HLE17 ground state and band-edge search, including its r²SCAN start (12 atoms, 63 k-points, spin-polarised): 19 min on 16 vCPUs (AMD EPYC)."]}}